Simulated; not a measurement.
{"formula": "Zr3AgC", "space_group": "Cmcm", "property": "Bader charges", "method": {"name": "r²SCAN, with Bader's analysis of the density", "program": "our DFT code", "known_error": "In our tests on over 100 crystals, our DFT code's and VASP's mean charges of an element differed by 0.01 e in the median, and by about 0.3 e at most, in perchlorates, where our DFT code's match a calculation with all the electrons."}, "notes": ["Sites are numbered by element in the order of the structure's list, and are given only where an element's atoms differ by 0.05 e or more.", "A Bader charge is not an oxidation state: in a salt it's usually smaller, and in an alloy it also counts how the atoms share the space.", "Our own script averages the atoms' charges, and gives any maximum of the density on a bond between two like atoms of a non-metal or metalloid to those atoms.", "Electrons between the atoms, as in an electride, count as an atom's unless the density has a maximum there."], "values": {"mean_charges_e": {"Zr": 1.35, "Ag": -1.75, "C": -2.31}, "charges_of_unlike_sites_e": {"Zr1": 1.21, "Zr2": 1.43}, "mean_basin_volumes_Å3": {"Zr": 16.3, "Ag": 27.5, "C": 15.3}}, "structure": {"cell": {"a": 3.371, "b": 11.924, "c": 9.128}, "sites": [["Zr", "4c", 0, 0.0489, 0.25], ["Zr", "8f", 0, 0.3764, 0.0518], ["Ag", "4c", 0, 0.7484, 0.25], ["C", "4a", 0, 0, 0]], "relaxed_in": "r²SCAN", "starting_structure": "a calculated one from the Alexandria database"}, "ground_state": {"method": "r²SCAN", "program": "our DFT code", "energy_above_hull_meV_per_atom": 16, "magnetic_order": "none"}, "run_times": {"this_property": ["Our DFT code, r²SCAN single point with Bader charges (10 atoms, 576 k-points): 38 s on 4 vCPUs (AMD EPYC)."]}}